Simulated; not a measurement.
{"formula": "K2MoCl2F4", "space_group": "C2/m", "property": "magnetic ground state among collinear orders", "method": {"name": "r²SCAN+U (U = 2.7 eV on Mo)", "program": "dft", "known_error": "On oxides and halides with a U in our tests, it told rightly whether a magnet has a net moment or is an antiferromagnet in 158 of 184, missed measured ordered moments by 0.3 μB on average, and gave an order to 10 of 11 that really have none. Its competing phases and elements may have used any of our builds. Put on one zero, their energies agreed within 0.13 meV per atom in nine of ten, but about one magnetic run in fifty ended in another state."}, "notes": ["The moments are spins alone, and a site's is that within a sphere whose radius is about 0.4 of its atom's shortest bond. That holds only a third to three quarters of a 4d or 5d ion's spin.", "The gap in r²SCAN+U may be too narrow, but a U on Mo or W can also open a gap in a crystal that is really a metal."], "caution": "Some of these results are doubtful; see the notes after them.", "structure": {"cell": {"a": 11.187, "b": 5.874, "c": 7.429, "beta": 110.65}, "sites": [["K", "4i", 0.2559, 0, 0.7833], ["Mo", "2a", 0, 0, 0], ["Cl", "4i", 0.1588, 0, 0.3254], ["F", "8j", 0.0993, 0.2307, 0.9295]], "relaxed_in": "r²SCAN+U (U = 2.7 eV on Mo)", "starting_structure": "a calculated one, made by putting other elements into a structure from the Materials Project or the Crystallography Open Database and relaxing it with the learned potential PET-OMat"}, "values": {"magnetic_order": "ferromagnetic", "kind_of_order_is_decided_in_this_method": false, "net_moment_μB_per_formula_unit": 2.0, "magnetisation_T": 0.1, "site_moments_μB": {"Mo": 1.06}}, "ground_state": {"method": "r²SCAN+U", "program": "dft", "energy_above_hull_meV_per_atom": 0}, "notes_on_the_results": {"notes": ["The lowest orders that were compared lie within 1 meV per magnetic atom of each other, so in this method the crystal would order only below about 10 K, if at all, unless other pairs of spins couple more strongly.", "The crystal's relaxation moved far from the starting structure.", "The magnetic order is undecided, since the lowest states are too close to rank with confidence. One of them has opposed spins and no net moment, and the values are for another.", "This is the lowest state found from 11 collinear starts. With the full k-points, and relaxed only where that promised a gain, the best other state, in which the share of Mo–Mo pairs that are opposed is none at 5.87 Å, none at 6.32 Å and all at 7.43 Å, lies within 0.1 meV per Mo of it. The gap depends on the order: in r²SCAN+U and on the same k-points, another state, with opposed spins and no net moment, has a gap that is 0.06 eV wider.", "The electrons with a U may settle in several states, and this is the lowest that a search found in this cell."]}}